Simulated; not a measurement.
{"material": "amorphous SiO₂/largely crystalline HfO₂ with an oxide layer of 75% Y and 25% La", "family": "dipole layers between amorphous silica and largely crystalline hafnia", "design": {"dopant": "Y", "codopant": "La", "share": 25}, "added_cations_1e14_per_cm2": {"La": 1.81, "Y": 5.44}, "method": "Learned potentials made this structure. NEP89 quenched the two films, and PET-MAD relaxed them, and then, with every mass set to 25 u, melted the middle of the stack at 5000 K, held it at 3200 K for 4.5 ps, cooled it to 1400 K in 9 ps and then to 100 K, and relaxed it. r²SCAN at 500 eV (PAW, Γ point, dipole correction) then relaxed it for up to 12 steps, towards 0.12 eV/Å. Atoms tagged 0 stayed where the potentials put them, and those tagged 2 moved as one body. The undoped stacks' and crystalline oxides' values were calculated beforehand in the DFT code, with the same PAW files. A threshold shift is the vacuum step of a blank, which is the same stack with a layer of HfO₂, less this stack's.", "check_against_measurements": "This method missed its check: for six elements, differences between mean shifts were 0.32 V off, where 0.25 was allowed and predicting no change gives 0.44. That supports a large change's direction, and not its size. The other quantities are unchecked. Measured with Y alone, in other stacks: −0.14 V for 0.1 nm of its oxide, and −0.22 V for 0.7 nm (Zheng et al., IEEE Transactions on Electron Devices, 2022).", "limits": "There is no silicon channel, gate metal or fixed charge, and the layer was put at the interface by hand. The potentials have no explicit long-range electrostatics. PET-MAD's energies favour large dipoles more than r²SCAN's do, so it probably exaggerates differences between layers. The slab's free faces can set its gap. The melt's height is fixed by an assumed volume for each oxide, which the added thickness mostly repeats.", "note": "This is one small glass. Its step scatters from glass to glass by 0.6 to 1.2 V, depending on the layer, so only the mean of many is a prediction. A state's shares are as the DFT code divides it among the atoms, and another division would give other shares.", "zero_of_the_shifts": "The blank only adds HfO₂ to HfO₂, which should shift nothing, yet its vacuum step lies 0.26 ± 0.05 V from that of the stack with no layer, for an unknown cause. So the zero of these shifts is unsure by about that much, and those from the blank were mostly more negative than the measured ones.", "threshold_shift_of_all_cells_V": {"mean": -0.357, "standard_error": 0.072, "cells": 128, "mean_from_the_stack_with_no_layer": -0.092}, "r2SCAN": {"vacuum_step_hafnia_less_silica_eV": -1.537, "slab_gap_eV": 3.972, "highest_filled_state_shares": {"Si": 0.01, "O": 0.95, "Hf": 0.03, "La": 0.0, "Y": 0.01}, "lowest_empty_state_shares": {"Si": 0.0, "O": 0.39, "Hf": 0.6, "La": 0.0, "Y": 0.0}, "threshold_shift_V": -0.295, "largest_force_left_eV_per_angstrom": 0.135, "dopants": {"La": {"effective_coordination_number": 5.38, "oxygen_bond_angstrom": 2.442, "share_of_its_oxygens_on_Si": 0.42, "share_of_its_oxygens_on_Hf": 0.5}, "Y": {"effective_coordination_number": 6.01, "oxygen_bond_angstrom": 2.312, "share_of_its_oxygens_on_Si": 0.46, "share_of_its_oxygens_on_Hf": 0.54}}, "Si_O_Si_bridges": 43, "oxygens_on_one_Si": 10, "O_O_bonds": 0}, "structure_from_the_learned_potentials": {"cell_angstrom": [10.5, 10.5, 29.0], "elements": "Si O O O O Si O Si O O O O O O O O Si O O O O Si Si O Si Si Si Si O O O O O O O O O Si O O O Si Si O O O Si O Si Si Si Si O O Si O O O O O O O Si Si O O Si Si O Si O O Hf O O O Hf O O Hf O Hf Hf Hf O O O Hf Hf Hf O O O O O O O O O O O Hf O Hf Hf O O O Hf Hf O Hf O Hf O O O O O Hf Hf O O O O O Hf O O O O Hf Hf O Hf O O O O O O O Hf Hf O La O O O O O O Y Y O Y Y O O O O La Y Y", "tags": "11111001100110100000000001110111011111111100100110011011011010110000000121211111112121121212121212212222112111111121222221222111221221112222122211111111111111111111", "positions_angstrom": [[1.784, 9.445, 11.074], [5.847, 3.452, 10.808], [0.435, 4.488, 18.285], [2.515, 8.083, 10.587], [4.203, 0.277, 10.188], [8.188, 0.898, 6.671], [1.486, 5.811, 5.022], [4.157, 0.525, 11.767], [1.404, 6.591, 12.34], [5.612, 6.841, 7.018], [10.018, 4.666, 8.281], [8.352, 3.406, 9.924], [8.654, 9.051, 13.072], [2.063, 1.444, 7.642], [8.741, 8.949, 10.287], [3.98, 1.221, 5.693], [5.26, 0.381, 6.264], [0.76, 6.857, 7.337], [5.217, 0.581, 7.864], [10.128, 4.132, 5.775], [8.543, 2.496, 6.997], [6.962, 6.324, 7.817], [1.515, 7.2, 5.931], [6.756, 0.891, 5.859], [4.861, 9.972, 8.973], [2.243, 6.519, 10.951], [9.331, 2.164, 10.452], [10.109, 2.999, 13.228], [9.312, 0.175, 5.696], [4.101, 2.098, 12.18], [7.399, 5.298, 11.588], [3.641, 5.833, 11.468], [3.102, 7.544, 6.145], [0.38, 9.125, 11.757], [6.52, 2.47, 13.298], [2.773, 10.194, 12.2], [6.255, 9.394, 9.593], [1.625, 6.635, 13.966], [1.64, 10.418, 9.816], [10.299, 1.616, 9.212], [6.612, 5.395, 9.123], [5.414, 3.093, 12.326], [1.259, 4.335, 5.735], [4.125, 8.691, 8.279], [1.574, 5.77, 9.661], [7.865, 5.227, 6.951], [2.407, 1.551, 6.012], [9.389, 6.878, 11.823], [8.506, 5.795, 12.653], [0.943, 5.465, 8.158], [9.067, 4.085, 7.03], [7.752, 9.153, 9.02], [9.302, 1.698, 13.903], [0.387, 9.993, 7.561], [9.368, 8.509, 11.728], [10.346, 2.725, 11.633], [1.448, 0.438, 5.316], [8.372, 1.075, 11.116], [4.755, 7.065, 13.714], [7.754, 7.709, 8.25], [2.842, 5.476, 14.108], [8.077, 10.421, 8.016], [7.097, 4.377, 10.3], [4.102, 5.77, 13.041], [0.643, 8.482, 5.378], [5.111, 9.277, 5.939], [0.287, 9.986, 5.938], [4.492, 8.036, 6.823], [2.027, 2.975, 5.278], [0.948, 0.635, 8.562], [1.867, 4.512, 7.238], [2.323, 7.948, 14.638], [8.346, 9.679, 22.44], [7.912, 4.397, 18.52], [4.465, 9.672, 23.926], [8.732, 5.877, 16.502], [9.67, 1.016, 19.799], [5.138, 8.805, 16.012], [10.485, 9.962, 16.067], [1.761, 2.652, 18.701], [1.971, 5.862, 16.636], [4.548, 7.771, 19.742], [0.511, 0.918, 23.537], [1.834, 6.161, 18.607], [7.231, 0.93, 22.157], [8.438, 6.431, 19.976], [7.632, 0.006, 15.526], [5.762, 0.925, 23.55], [7.266, 6.372, 17.994], [3.103, 6.163, 22.446], [3.761, 9.656, 20.201], [1.656, 9.665, 23.964], [5.682, 2.806, 19.556], [4.465, 6.167, 23.927], [5.687, 5.921, 19.459], [1.657, 6.162, 23.964], [6.128, 8.246, 18.672], [6.91, 6.179, 23.978], [1.66, 2.664, 23.964], [0.715, 8.018, 18.418], [4.515, 4.423, 21.962], [0.513, 7.916, 23.541], [4.511, 0.92, 21.965], [0.512, 4.415, 23.54], [4.495, 1.013, 19.666], [6.044, 0.549, 18.414], [4.468, 2.675, 23.919], [5.902, 2.844, 16.607], [7.143, 2.542, 18.111], [9.859, 7.829, 19.869], [0.339, 2.764, 20.101], [6.575, 9.56, 17.137], [3.238, 6.183, 20.323], [9.593, 4.434, 19.793], [9.758, 0.93, 21.953], [3.313, 1.286, 18.079], [9.762, 7.924, 21.957], [4.515, 7.915, 21.968], [9.715, 9.679, 23.911], [5.762, 4.425, 23.552], [8.348, 6.179, 22.446], [3.366, 7.617, 18.11], [7.233, 7.927, 22.16], [6.911, 2.676, 23.972], [6.908, 9.676, 23.969], [8.943, 9.64, 20.278], [4.507, 4.398, 19.866], [8.092, 8.218, 17.221], [1.984, 0.915, 22.149], [9.716, 6.173, 23.919], [0.867, 0.623, 18.829], [8.346, 2.68, 22.441], [3.101, 9.666, 22.447], [8.656, 1.077, 17.988], [9.283, 1.048, 15.936], [3.229, 2.582, 20.357], [9.76, 4.427, 21.956], [1.989, 7.914, 22.156], [7.233, 4.432, 22.162], [1.985, 4.415, 22.151], [8.398, 2.61, 20.284], [9.719, 2.675, 23.913], [5.764, 7.922, 23.555], [3.101, 2.667, 22.442], [5.314, 10.347, 12.669], [7.129, 4.335, 15.153], [4.992, 4.415, 13.226], [0.817, 3.348, 14.196], [3.097, 4.32, 18.459], [0.195, 6.399, 14.636], [5.899, 5.851, 16.625], [7.835, 6.441, 13.959], [3.973, 6.731, 16.109], [0.144, 4.529, 16.051], [3.057, 0.225, 15.485], [9.079, 7.786, 15.267], [1.743, 9.829, 17.285], [1.346, 2.531, 16.733], [8.769, 3.024, 16.256], [0.442, 6.115, 20.178], [9.117, 4.364, 13.267], [3.405, 2.301, 15.805], [4.026, 9.241, 14.165], [7.565, 0.506, 12.991]]}, "structure_after_r2SCAN": {"cell_angstrom": [10.5, 10.5, 29.0], "elements": "Si O O O O Si O Si O O O O O O O O Si O O O O Si Si O Si Si Si Si O O O O O O O O O Si O O O Si Si O O O Si O Si Si Si Si O O Si O O O O O O O Si Si O O Si Si O Si O O Hf O O O Hf O O Hf O Hf Hf Hf O O O Hf Hf Hf O O O O O O O O O O O Hf O Hf Hf O O O Hf Hf O Hf O Hf O O O O O Hf Hf O O O O O Hf O O O O Hf Hf O Hf O O O O O O O Hf Hf O La O O O O O O Y Y O Y Y O O O O La Y Y", "tags": "11111001100110100000000001110111011111111100100110011011011010110000000121211111112121121212121212212222112111111121222221222111221221112222122211111111111111111111", "positions_angstrom": [[1.719, 9.423, 11.05], [5.675, 3.428, 10.638], [-0.012, 4.364, 17.821], [2.466, 8.102, 10.488], [4.146, 0.284, 10.14], [8.188, 0.898, 6.671], [1.486, 5.811, 5.022], [4.068, 0.496, 11.714], [1.325, 6.604, 12.208], [5.612, 6.841, 7.018], [10.018, 4.666, 8.281], [8.194, 3.296, 9.704], [8.549, 8.978, 12.919], [2.063, 1.444, 7.642], [8.8, 8.959, 10.191], [3.98, 1.221, 5.693], [5.26, 0.381, 6.264], [0.76, 6.857, 7.337], [5.217, 0.581, 7.864], [10.128, 4.132, 5.775], [8.543, 2.496, 6.997], [6.962, 6.324, 7.817], [1.515, 7.2, 5.931], [6.756, 0.891, 5.859], [4.861, 9.972, 8.973], [2.202, 6.545, 10.862], [9.214, 2.12, 10.296], [10.059, 2.965, 13.046], [9.312, 0.175, 5.696], [3.956, 2.069, 12.12], [7.402, 5.05, 11.541], [3.591, 5.837, 11.328], [3.102, 7.544, 6.145], [0.338, 9.058, 11.748], [6.446, 2.454, 13.058], [2.712, 10.156, 12.159], [6.255, 9.401, 9.602], [1.434, 6.66, 13.842], [1.58, 10.461, 9.853], [10.252, 1.61, 9.114], [6.562, 5.411, 9.107], [5.279, 3.058, 12.16], [1.259, 4.335, 5.735], [4.125, 8.691, 8.279], [1.549, 5.749, 9.629], [7.865, 5.227, 6.951], [2.407, 1.551, 6.012], [9.294, 6.801, 11.632], [8.457, 5.75, 12.546], [0.943, 5.465, 8.158], [9.067, 4.085, 7.03], [7.744, 9.158, 8.996], [9.273, 1.678, 13.743], [0.387, 9.993, 7.561], [9.332, 8.439, 11.625], [10.194, 2.79, 11.446], [1.448, 0.438, 5.316], [8.307, 1.021, 11.001], [4.617, 7.014, 13.591], [7.754, 7.709, 8.25], [2.668, 5.461, 13.935], [8.077, 10.421, 8.016], [7.0, 4.284, 10.187], [3.961, 5.741, 12.905], [0.643, 8.482, 5.378], [5.111, 9.277, 5.939], [0.287, 9.986, 5.938], [4.492, 8.036, 6.823], [2.027, 2.975, 5.278], [0.948, 0.635, 8.562], [1.867, 4.512, 7.238], [2.2, 7.934, 14.51], [7.696, 9.603, 21.907], [7.326, 4.328, 18.089], [3.815, 9.596, 23.393], [8.401, 5.898, 16.27], [9.126, 0.919, 19.35], [5.146, 8.774, 15.823], [10.225, 9.767, 15.746], [1.172, 2.546, 18.218], [1.485, 5.831, 16.203], [4.036, 7.726, 19.278], [-0.139, 0.842, 23.004], [1.255, 6.159, 18.165], [6.581, 0.854, 21.624], [7.821, 6.286, 19.632], [7.585, -0.233, 15.233], [5.113, 0.849, 23.017], [6.794, 6.294, 17.693], [2.453, 6.087, 21.913], [3.161, 9.597, 19.654], [1.006, 9.589, 23.431], [5.11, 2.757, 19.08], [3.816, 6.091, 23.394], [5.062, 5.859, 18.942], [1.008, 6.086, 23.432], [5.718, 8.204, 18.385], [6.261, 6.103, 23.445], [1.011, 2.588, 23.43], [0.296, 8.004, 18.063], [3.866, 4.347, 21.429], [-0.136, 7.84, 23.008], [3.862, 0.844, 21.432], [-0.137, 4.339, 23.007], [3.936, 0.965, 19.198], [5.544, 0.5, 18.056], [3.818, 2.599, 23.386], [5.398, 2.782, 16.17], [6.626, 2.44, 17.661], [9.163, 7.819, 19.224], [-0.234, 2.685, 19.626], [6.502, 9.578, 17.008], [2.625, 6.1, 19.78], [9.042, 4.362, 19.289], [9.108, 0.854, 21.42], [2.749, 1.201, 17.627], [9.113, 7.848, 21.424], [3.866, 7.839, 21.435], [9.066, 9.603, 23.378], [5.112, 4.349, 23.019], [7.699, 6.103, 21.913], [2.874, 7.645, 17.641], [6.584, 7.851, 21.627], [6.261, 2.6, 23.439], [6.258, 9.6, 23.436], [8.292, 9.588, 19.797], [3.905, 4.304, 19.319], [7.997, 8.142, 17.38], [1.335, 0.839, 21.616], [9.067, 6.097, 23.386], [0.318, 0.51, 18.403], [7.697, 2.604, 21.908], [2.452, 9.59, 21.914], [8.071, 0.826, 17.567], [9.224, 1.03, 15.758], [2.614, 2.53, 19.842], [9.11, 4.351, 21.423], [1.339, 7.838, 21.623], [6.583, 4.356, 21.628], [1.335, 4.339, 21.618], [7.814, 2.497, 19.744], [9.069, 2.599, 23.38], [5.114, 7.846, 23.022], [2.451, 2.591, 21.909], [5.251, 10.335, 12.582], [6.804, 4.309, 14.854], [4.816, 4.359, 13.07], [0.86, 3.303, 13.91], [2.613, 4.144, 17.822], [-0.088, 6.537, 14.324], [5.555, 5.762, 16.234], [7.669, 6.427, 13.748], [3.635, 6.606, 15.853], [-0.33, 4.575, 15.641], [2.83, 0.172, 15.152], [8.818, 7.93, 15.082], [1.499, 9.708, 16.96], [0.54, 2.175, 16.288], [8.276, 2.902, 16.032], [-0.232, 6.06, 19.587], [9.121, 4.362, 13.287], [2.858, 2.292, 15.306], [4.0, 9.188, 14.064], [7.481, 0.443, 12.89]]}, "run_times": ["melt and quench of 2 cells with the learned potential PET-MAD, 64 runs (164 atoms): 2,254 to 5,238 s each on 4 vCPUs (AMD EPYC, Intel Xeon).", "r²SCAN relaxation, 128 runs (164 atoms): 128 to 759 s each on 16 vCPUs (AMD EPYC, Intel Xeon).", "HSE06 single point, 4 runs (164 atoms): 476 to 512 s each on 16 vCPUs (AMD EPYC)."]}